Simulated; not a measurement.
{"material": "amorphous Ge₈₁Al₁₂Ti₇ oxide", "family": "optical oxide films and glasses", "design": {"base": "Ge", "second": "Al", "second_percent": 12, "third": "Ti", "third_percent": 7, "fourth": null, "fourth_percent": 0}, "nominal_atomic_percent": {"Al": 4.08, "Ge": 27.55, "O": 65.99, "Ti": 2.38}, "method": "One cell of this glass, which learned potentials quenched from the melt and DFT then relaxed. One cell's values scatter about the glass's. Springs kept the hot anions from pairing. So fast a quench leaves more disorder than a real glass has, and the composition may really crystallise or unmix. VASP then calculated the cells in r²SCAN+rVV10 at one k-point, without spin. A cell counts as relaxed if no force is over 0.15 eV/Å. A learned potential proposes how the ions follow a strain or a field, and directions in which it slides are pinned. That can leave one cell's modulus a fifth too high. The moduli are Voigt's averages, an upper bound. Neighbours are counted within 1.32 times the cation's usual distance to its three nearest anions, and their means are over the cations. The mean bond length averages each kind of bond's median. The formation energy is from the elements' crystals and molecules, whose runs had their own cutoff and k-meshes, with no correction. The electrons' responses are plain r²SCAN's. The spectrum is of independent electrons on a finer mesh, with the empty bands raised by HSE06's shift. Tauc's line is fitted where α is 30,000 to 200,000 per cm, and no gap is given where it ends well below the cells' lowest transitions. The index is at 633 nm, from ε∞ in a finite field, with that spectrum's dispersion.", "check_against_measurements": {"summary": "Against measurements on dense films and bulk glasses of oxides and oxynitrides, this method's mean error, and its root-mean-square error in a change, were: density 1% low and 5% (45 cases); Young's modulus 18% low and 21% (29 cases); index 1% high and 3% (34 cases); dielectric constant κ 3% low and 37% (76 cases); Tauc gap 13% low and 23% (31 cases, and 1 with no value). Over amorphous materials of all sorts, they were 1% high and 2% for 50 bond lengths, and 1% high and 13% for 53 coordination numbers. No formation energy or thermal conductivity was compared.", "properties": {"density": {"bar": "met", "least_change_taken_as_resolved": "12%"}, "Young's modulus": {"bar": "missed, with an error in a change of 21% (23% among films), against a bar of 11% and 64% for predicting no change", "least_change_taken_as_resolved": "26%"}, "refractive index": {"bar": "missed, with an error in a change of 4.1% among films, against a bar of 3.5% and 19% for predicting no change", "least_change_taken_as_resolved": "7%"}, "dielectric constant κ": {"bar": "missed, with an error in a change of 37% (45% among films), against a bar of 15% and 90% for predicting no change", "least_change_taken_as_resolved": "57%"}, "Tauc gap": {"bar": "missed, with an error in a change of 23%, against a bar of 9% and 39% for predicting no change", "least_change_taken_as_resolved": "26%"}, "mean bond length": {"bar": "missed, with an error in a change of 2.7% among films, against a bar of 2% and 22% for predicting no change", "least_change_taken_as_resolved": "4%"}, "mean coordination number": {"bar": "missed, with an error in a change of 13% (15% among films), against a bar of 10% and 69% for predicting no change", "least_change_taken_as_resolved": "17%"}}}, "atoms_in_the_cell": {"Al": 4, "Ge": 27, "O": 66, "Ti": 3}, "density_g_per_cm3": 3.545, "youngs_modulus_gpa": 44.448, "mean_coordination": 4.059, "mean_bond_length_angstrom": 1.759, "formation_energy_ev_per_atom": -1.997, "static_dielectric_constant": 6.182, "refractive_index": 1.665, "tauc_gap_ev": 5.095, "bulk_modulus_gpa": 24.406, "shear_modulus_gpa": 18.575, "electronic_dielectric_constant": 2.709, "hse06_gap_between_levels_at_gamma_ev": 4.815, "failures": [], "structure_from_the_learned_potential": {"cubic_cell_side_angstrom": 11.657, "positions_angstrom": {"Al": [[4.721, 6.688, 0.114], [1.65, 10.463, 8.127], [3.89, 3.83, 10.333], [5.772, 4.828, 6.904]], "Ge": [[10.306, 0.341, 7.75], [1.758, 3.305, 8.393], [9.227, 0.463, 4.688], [9.02, 3.592, 3.464], [9.844, 8.963, 8.465], [2.109, 2.549, 5.41], [7.951, 6.033, 5.014], [9.564, 4.688, 10.647], [5.295, 0.965, 9.154], [1.645, 8.464, 4.45], [1.376, 7.467, 8.912], [0.483, 11.414, 5.235], [5.452, 9.813, 10.896], [6.238, 11.404, 4.293], [5.135, 2.806, 4.36], [7.412, 0.389, 11.186], [11.128, 5.306, 7.748], [1.732, 7.247, 1.548], [11.076, 7.259, 11.143], [10.291, 1.574, 10.6], [6.592, 5.119, 9.771], [10.47, 7.465, 5.7], [5.074, 0.161, 1.514], [2.879, 2.327, 1.234], [6.343, 5.069, 2.552], [1.515, 0.893, 10.501], [6.96, 7.571, 7.814]], "O": [[10.06, 5.97, 0.077], [6.272, 1.485, 4.209], [3.062, 6.96, 0.52], [10.377, 3.234, 11.144], [8.545, 4.39, 4.964], [9.387, 0.891, 6.396], [5.099, 3.895, 2.981], [9.926, 5.25, 9.013], [10.624, 4.095, 3.049], [4.082, 1.432, 2.167], [9.027, 0.833, 11.53], [1.475, 4.056, 4.806], [2.418, 2.311, 7.113], [7.846, 4.132, 2.272], [6.22, 4.132, 8.418], [3.081, 7.512, 8.693], [3.592, 2.074, 4.667], [10.638, 11.096, 4.426], [0.803, 9.111, 8.831], [10.217, 1.687, 8.831], [2.403, 0.925, 0.305], [1.249, 5.762, 2.347], [7.937, 10.996, 4.445], [5.242, 8.136, 10.909], [9.82, 10.68, 8.763], [2.179, 8.392, 2.809], [3.13, 10.006, 7.252], [1.613, 10.178, 4.885], [7.057, 6.751, 9.327], [8.935, 7.468, 4.829], [5.055, 0.676, 7.457], [3.339, 3.689, 0.31], [2.212, 11.544, 9.316], [0.268, 7.997, 0.818], [2.879, 4.435, 9.029], [4.355, 2.16, 9.921], [0.711, 6.542, 7.581], [10.204, 5.856, 6.37], [5.59, 10.771, 2.813], [6.639, 6.184, 3.901], [8.204, 8.743, 7.82], [5.413, 10.549, 5.56], [10.662, 8.714, 6.912], [6.976, 1.107, 9.637], [4.474, 5.974, 6.911], [1.206, 2.471, 9.821], [4.418, 10.678, 0.362], [0.27, 3.795, 7.583], [7.138, 10.304, 11.157], [0.305, 11.392, 7.094], [7.837, 4.439, 10.775], [5.099, 10.728, 9.351], [0.76, 6.549, 10.253], [2.767, 7.75, 5.559], [5.499, 8.501, 7.42], [5.745, 3.698, 5.679], [0.076, 7.68, 4.542], [7.111, 6.175, 6.633], [10.055, 8.148, 9.989], [9.137, 1.856, 3.67], [11.552, 0.457, 11.008], [5.018, 5.257, 10.586], [6.41, 1.052, 0.794], [0.896, 1.381, 4.872], [5.842, 6.108, 1.305], [1.56, 2.836, 2.261]], "Ti": [[4.845, 10.511, 7.268], [3.801, 7.56, 7.036], [0.779, 4.216, 3.095]]}}, "structure_relaxed_by_dft": {"cubic_cell_side_angstrom": 11.526, "positions_angstrom": {"Al": [[4.689, 6.643, 11.48], [1.589, 10.261, 8.084], [3.77, 3.822, 10.193], [5.745, 4.78, 6.8]], "Ge": [[10.216, 0.431, 7.734], [1.636, 3.243, 8.327], [9.133, 0.462, 4.699], [8.899, 3.501, 3.361], [9.9, 8.885, 8.371], [2.031, 2.55, 5.358], [7.865, 5.972, 4.875], [9.432, 4.631, 10.667], [5.278, 1.055, 8.926], [1.699, 8.305, 4.441], [1.294, 7.283, 8.914], [0.477, 11.249, 5.22], [5.411, 9.721, 10.681], [6.165, 11.282, 4.242], [5.023, 2.785, 4.215], [7.334, 0.452, 10.943], [10.889, 5.193, 7.692], [1.76, 7.212, 1.493], [10.861, 7.226, 11.127], [10.236, 1.599, 10.623], [6.56, 4.954, 9.61], [10.356, 7.402, 5.593], [5.025, 0.136, 1.424], [2.912, 2.322, 1.299], [6.258, 5.006, 2.399], [1.53, 0.793, 10.475], [6.956, 7.484, 7.736]], "O": [[9.817, 5.963, 0.218], [6.214, 1.5, 4.212], [3.044, 6.978, 0.387], [10.361, 3.254, 11.2], [8.439, 4.309, 4.863], [9.409, 1.063, 6.342], [4.984, 3.844, 2.801], [9.749, 5.158, 9.009], [10.492, 4.055, 2.95], [4.093, 1.376, 2.232], [8.886, 0.919, 11.486], [1.407, 4.078, 4.782], [2.388, 2.302, 7.058], [7.738, 4.023, 2.149], [6.272, 3.966, 8.23], [2.989, 7.483, 8.746], [3.495, 2.055, 4.596], [10.496, 10.894, 4.436], [0.63, 8.934, 8.757], [10.086, 1.735, 8.862], [2.507, 0.904, 0.348], [1.288, 5.692, 2.225], [7.809, 10.873, 4.69], [5.251, 8.04, 10.569], [9.714, 10.6, 8.686], [2.286, 8.267, 2.809], [3.078, 9.8, 7.23], [1.625, 10.016, 4.895], [7.089, 6.576, 9.2], [8.865, 7.396, 4.65], [5.022, 0.699, 7.235], [3.324, 3.667, 0.328], [2.184, 11.25, 9.328], [0.269, 8.005, 0.864], [2.652, 4.457, 8.995], [4.254, 2.205, 9.66], [0.656, 6.387, 7.557], [9.965, 5.846, 6.358], [5.804, 10.687, 2.652], [6.568, 6.126, 3.738], [8.248, 8.596, 7.694], [5.167, 10.395, 5.367], [10.624, 8.697, 6.736], [6.977, 1.171, 9.366], [4.486, 5.925, 7.102], [1.155, 2.339, 9.74], [4.358, 10.424, 0.374], [0.136, 3.661, 7.487], [7.094, 10.23, 10.946], [0.343, 11.28, 7.088], [7.718, 4.255, 10.709], [5.047, 10.705, 9.188], [0.642, 6.401, 10.26], [2.787, 7.572, 5.58], [5.489, 8.454, 7.383], [5.557, 3.818, 5.463], [0.154, 7.463, 4.468], [7.019, 6.137, 6.484], [9.87, 8.089, 9.941], [9.039, 1.761, 3.553], [11.438, 0.416, 11.054], [4.946, 5.19, 10.333], [6.145, 1.134, 0.507], [0.824, 1.366, 4.847], [5.812, 6.057, 1.138], [1.565, 2.777, 2.307]], "Ti": [[4.773, 10.397, 7.126], [3.772, 7.501, 7.103], [0.764, 4.204, 3.048]]}}, "run_times": ["melt and quench on the learned potential PET-MAD-S 1.6 (with VASP's single points, to correct its pressure), 6 runs (97 to 100 atoms): 3,890 to 18,913 s each on 4 vCPUs (AMD EPYC, Intel Xeon).", "r²SCAN+rVV10 relaxation in VASP, 6 runs (97 to 100 atoms): 973 to 2,611 s each on 16 vCPUs (AMD EPYC, Intel Xeon).", "r²SCAN response to a field in VASP, 4 runs (100 atoms): 1,407 to 3,068 s each on 16 vCPUs (AMD EPYC, Intel Xeon).", "r²SCAN response to a field in VASP (again, by damped steps, as the Born charges had missed their sum rule), 2 runs (100 atoms): 3,351 to 4,932 s each on 16 vCPUs (AMD EPYC).", "r²SCAN+rVV10 force constants in VASP, 4 runs (100 atoms): 1,453 to 2,046 s each on 16 vCPUs (AMD EPYC, Intel Xeon).", "r²SCAN+rVV10 elastic constants in VASP, 6 runs (97 to 100 atoms): 1,762 to 3,592 s each on 16 vCPUs (AMD EPYC, Intel Xeon).", "HSE06 levels in VASP, 4 runs (100 atoms): 287 to 363 s each on 16 vCPUs (AMD EPYC, Intel Xeon).", "r²SCAN optical spectrum in VASP, 4 runs (100 atoms): 975 to 1,537 s each on 16 vCPUs (AMD EPYC)."]}